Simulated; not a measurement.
{"formula": "RbNa3Ag2Bi2", "space_group": "Pm", "property": "refractive index and optical absorption", "method": {"name": "r²SCAN+rVV10 by independent particles, moved to HSE06's gap, without excitons, local fields, phonons or spin–orbit coupling", "program": "dft", "known_error": "In our test on PbTe, whose gap spin–orbit coupling nearly closes, this method falsely made it a solar cell of 28% efficiency."}, "notes": ["If p, d or f levels of Bi form a band edge, spin–orbit coupling mixes them, which can brighten a weak or forbidden transition, though not one that parity forbids, and can shrink the spread between polarisations.", "The onsets share the error of HSE06's gap. In our tests on 56 compounds of Tl, Pb or Bi, HSE06 without spin–orbit coupling missed the measured gap by 0.5 eV on average, and was usually too wide.", "The remaining notes are on the crystal's structure and ground state.", "The ground state's two gaps alone don't show whether spin–orbit coupling has inverted the bands.", "With spin–orbit coupling a gap in r²SCAN+rVV10 is usually too narrow, unless the bands are inverted, so it needn't be nearer the real one than the gap without."], "caution": "Some of these results are doubtful; see the notes after them.", "values": {"refractive_index_at_long_wavelengths": 3.41, "electronic_permittivity": 11.6, "refractive_index_at_589_nm": 3.87, "refractive_index_at_589_nm_by_polarisation": {"along b": 3.36, "at 19° from a": 3.49, "at 31° from c": 4.7}, "birefringence_at_long_wavelengths": 0.814, "birefringence_at_589_nm": 1.341, "abbe_number": null, "onset_of_direct_absorption_at_1_per_μm_eV": 1.03, "onset_above_band_gap_eV": 0.37, "onset_of_direct_absorption_at_10_per_μm_eV": 1.49, "direct_absorption_at_589_nm_per_μm": 44, "efficiency_of_an_ideal_solar_cell_0.5_μm_thick_by_direct_absorption_percent": 16.4}, "structure": {"cell": {"a": 5.986, "b": 5.823, "c": 7.026, "beta": 101.28}, "sites": [["Rb", "1a", 0, 0, 0], ["Na", "1a", 0.3923, 0, 0.6638], ["Na", "1b", 0.1109, 0.5, 0.3458], ["Na", "1b", 0.7502, 0.5, 0.6671], ["Ag", "2c", 0.5666, 0.2531, 0.1901], ["Bi", "1a", 0.8462, 0, 0.4789], ["Bi", "1b", 0.3161, 0.5, 0.8808]], "relaxed_in": "r²SCAN+rVV10", "starting_structure": "a calculated one from the Open Quantum Materials Database"}, "ground_state": {"method": "r²SCAN+rVV10", "program": "dft", "energy_above_hull_meV_per_atom": 54, "magnetic_order": "none"}, "notes_on_the_results": {"notes": ["Spin–orbit coupling takes much of HSE06's least direct gap, so this spectrum, which lacks it, may be far from the real one.", "Every transition is moved up by 0.07 eV, which makes the least direct gap 0.86 eV, as in HSE06. The band gap in HSE06 is 0.65 eV, and without phonons nothing is absorbed between the two.", "The transition across r²SCAN+rVV10's least direct gap, at Γ, is weak: its Kane energy 2|p|²/m is 0.64 eV, as a mean over polarisations. The first transition at that point whose mean Kane energy is 1 eV or more lies 0.09 eV higher.", "Some polarisation reaches 1 per μm at 0.95 eV, and at 1.27 eV all of them do, a spread of 0.32 eV. The first polarisation lies along b and the last at 18° from c, 90° apart.", "Up to 8 eV, the mean ε₂, smoothed by 0.1 eV, has a peak of 18 at 2.4 eV.", "Light of 589 nm lies above the direct gap, so the index there is the real part of a complex one, which we haven't tested and which can change fast with the wavelength. The mean index doesn't rise from 656 nm to 486, where it is 4.26 and 2.96, so it has no Abbe number.", "Sunlight (AM1.5G) offers 61.1 mA/cm² above the band gap of 0.65 eV, of which a film 500 nm thick on a mirror, with no reflection at its front, absorbs 47.8 by direct transitions. With only the radiative loss of a perfect absorber with that gap, a film's efficiency would be 16.4%.", "Spin–orbit coupling, which is left out, narrows the least direct gap by 0.47 eV, and may move the onsets by as much. A solar cell's efficiency could be far from this one.", "Spin–orbit coupling may invert these bands, which would make this spectrum's edge false.", "The remaining notes are on the crystal's structure and ground state.", "At its size, the gap in r²SCAN+rVV10 is typically 20 to 40% too narrow, by our tests, and can be under half the real one."]}, "run_times": {"this_property": ["HSE06 single point with band energies (8 atoms, 80 k-points, bands at 5 k-points): 37 s on 16 vCPUs (Intel Xeon).", "r²SCAN+rVV10 single point with independent-particle optics (8 atoms, 120 k-points, 60-point k-mesh for the optics, 95 bands, k·p interpolation between the k-points): 79 s on 4 vCPUs (Intel Xeon).", "r²SCAN+rVV10 single point with independent-particle optics (8 atoms, 120 k-points, 1 k-point for the optics, 14 empty bands): 43 s on 4 vCPUs (Intel Xeon).", "Together these used 18 vCPU-minutes."]}}